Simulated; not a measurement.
{"formula": "KNiBr3", "space_group": "P6_3/mmc", "property": "band gap", "method": {"name": "HSE06, without phonons or spin–orbit coupling", "program": "dft", "known_error": "In our tests on 44 magnetic insulators of 3d metals, HSE06 missed the measured gap, mostly an edge of absorption, by 0.7 eV on average, and was usually too wide."}, "notes": ["Whether the gap is direct is judged in the zone of the magnetic cell, which is twice as large as the crystal's primitive cell and folds its bands.", "Excitations within a partly filled d shell can absorb light far below this gap.", "The remaining notes are on the crystal's structure and ground state.", "r²SCAN+U+rVV10 can choose the wrong magnetic order, or give one to a crystal that really has none."], "caution": "The crystal's structure or ground state is in some doubt; see the notes after the results.", "values": {"band_gap_eV": 3.56, "gap_type": "indirect, but nearly direct", "least_direct_gap_eV": 3.59, "sizes_of_the_largest_moments_within_atomic_spheres_μB": {"Ni": 1.63}}, "structure": {"cell": {"a": 7.192, "c": 6.164}, "sites": [["K", "2c", "1/3", "2/3", 0.25], ["Ni", "2a", 0, 0, 0], ["Br", "6h", 0.8367, 0.6734, 0.25]], "relaxed_in": "r²SCAN+U+rVV10 (U = 2.4 eV on Ni)", "starting_structure": "a calculated one from the Alexandria database"}, "ground_state": {"method": "r²SCAN+U+rVV10", "program": "dft", "energy_above_hull_meV_per_atom": 19, "band_gap_eV": 2.64, "magnetic_order": "antiferromagnetic"}, "notes_on_the_results": {"notes": ["The remaining notes are on the crystal's structure and ground state.", "Another structure of this formula, one built by analogy with a form of KMnBr₃, in space group Pnma, lies 15 meV per atom below the crystal."]}, "run_times": {"this_property": ["HSE06 single point with band energies (20 atoms, 18 k-points, bands at 8 k-points, spin-polarised): 93 s on 16 vCPUs (Intel Xeon)."]}}